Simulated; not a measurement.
{"formula": "WRh2Pd", "space_group": "Pmmn", "property": "relaxed structure and formation energy", "method": {"name": "r²SCAN", "program": "dft", "known_error": "On alloys and other crystals with few anions or none in our tests, it missed measured formation enthalpies by 0.05 eV per atom and volumes by 1.5% on average. Its competing phases and elements may have used any of our builds. Put on one zero, their energies agreed within 0.13 meV per atom in nine of ten, but about one magnetic run in fifty ended in another state."}, "notes": ["A learned potential took the relaxation's first steps, and DFT finished it. No distortion of lower symmetry was looked for, except any that an order of spins or orbitals brings, so the crystal may be unstable against one.", "The values with spin–orbit coupling rest on a further run, with no atom moved. All the others leave it out.", "The hull is built from a list of measured and predicted phases of these elements, in the same method. Most of those were relaxed by a learned potential and then loosely by DFT, which in a few left the potential's cell as it was.", "In our tests the cohesive energies of 22 transition metals missed by 0.4 eV per atom on average, and a compound carries its elements' errors in proportion.", "The states at the Fermi level are averaged over about 0.1 eV.", "The formation energy is relative to bcc W, fcc Rh and fcc Pd (ferromagnetic in r²SCAN, unlike the real metal; the moments lower that metal by about 10 meV per Pd atom).", "Our list of phases has no other structure of this formula, so none was compared."], "values": {"formation_energy_eV_per_atom": -0.183, "energy_above_hull_meV_per_atom": 41, "cohesive_energy_eV_per_atom": 5.92, "band_gap_eV": 0.0, "states_at_fermi_level_per_eV_per_atom": 0.66, "unenhanced_sommerfeld_coefficient_mJ_per_K2_per_mol_of_atoms": 1.55, "density_g_per_cm3": 14.4, "volume_Å3_per_atom": 14.31, "magnetic_order": "none", "formation_energy_with_spin_orbit_eV_per_atom": -0.176, "band_gap_with_spin_orbit_eV": 0.0, "states_at_fermi_level_with_spin_orbit_per_eV_per_atom": 0.65, "dimensions_of_bonding": 3, "is_polar": false, "nearest_neighbours_Å": {"Rh–Pd": 2.68, "W–Rh": 2.68}, "neighbours": {"W": "8 Rh (4 at 2.68, 2 at 2.72 and 2 at 2.75 Å) and 4 Pd (2 at 2.72 and 2 at 2.78 Å) [anticuboctahedron]", "Rh": "4 W (2 at 2.68, 1 at 2.72 and 1 at 2.75 Å), 4 Pd (2 at 2.68, 1 at 2.71 and 1 at 2.78 Å) and 4 Rh (2 at 2.74, 1 at 2.75 and 1 at 2.80 Å) [anticuboctahedron]", "Pd": "8 Rh (4 at 2.68, 2 at 2.71 and 2 at 2.78 Å) and 4 W (2 at 2.72 and 2 at 2.78 Å) [anticuboctahedron]"}, "shortest_distances_of_other_pairs_Å": {"Pd–Pd": 3.87, "W–W": 3.91}, "lowest_mixture_of_other_formulas": [{"formula": "WRh2", "space_group": "Pnma", "share_of_atoms": 0.469, "formation_energy_eV_per_atom": -0.264, "structure_is_from": "Alexandria"}, {"formula": "WPd8", "space_group": "I4/mmm", "share_of_atoms": 0.281, "formation_energy_eV_per_atom": -0.107, "structure_is_from": "Alexandria"}, {"formula": "WRh3", "space_group": "P6_3/mmc", "share_of_atoms": 0.25, "formation_energy_eV_per_atom": -0.28, "structure_is_from": "the Materials Project"}], "energy_above_that_mixture_meV_per_atom": 41}, "structure": {"origin_choice": 2, "cell": {"a": 4.362, "b": 5.557, "c": 4.722}, "sites": [["W", "2a", 0.25, 0.25, 0.1786], ["Rh", "4e", 0.25, 0.0023, 0.6753], ["Pd", "2b", 0.25, 0.75, 0.1668]], "relaxed_in": "r²SCAN", "before_relaxation": {"source": "a calculated one from the Alexandria database", "space_group": "Pmmn", "origin_choice": 2, "cell": {"a": 4.4, "b": 5.606, "c": 4.768}, "sites": [["W", "2a", 0.25, 0.25, 0.1782], ["Rh", "4e", 0.25, 0.0021, 0.6753], ["Pd", "2b", 0.25, 0.75, 0.1664]]}}, "notes_on_the_results": {"notes": ["No lower state came from starting with parallel or opposed spins."]}, "run_times": {"relaxation_and_ground_state": ["The learned potential PET-MAD, first guess at the structure, which DFT may not use (8 atoms): 13 s on 4 vCPUs (AMD EPYC).", "r²SCAN single point, 10 runs (8 atoms): from 10 s (300 k-points, light settings) to 26 s (300 k-points, spin-polarised, light settings) on 4 vCPUs (AMD EPYC), summing to 3.0 min.", "r²SCAN single point, 2 runs (16 atoms, 150 k-points, spin-polarised, light settings): 15 to 17 s each on 16 vCPUs (AMD EPYC).", "r²SCAN relaxation (8 atoms, 336 k-points, 5 steps): 11 s on 16 vCPUs (AMD EPYC).", "r²SCAN single point with band energies (8 atoms, 360 k-points, bands at 320 k-points): 10 s on 16 vCPUs (AMD EPYC).", "r²SCAN single point with density of states (8 atoms, 192 k-points, 1,536-point k-mesh for the density of states): 10 s on 16 vCPUs (AMD EPYC).", "r²SCAN+SOC single point with density of states (8 atoms, 192 k-points, 1,536-point k-mesh for the density of states): 27 s on 16 vCPUs (AMD EPYC).", "Together these used 37 vCPU-minutes."]}}